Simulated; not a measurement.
{"formula": "BiOSe", "space_group": "I4/mmm", "property": "Seebeck coefficient against doping and temperature", "of": {"carriers": "electrons"}, "method": {"name": "Boltzmann equation at a constant relaxation time, on HSE06's bands with spin–orbit coupling, as our own script fitted them to its levels and r²SCAN's", "program": "The DFT code and BoltzTraP2 26.3.1", "known_error": "In our tests on 16 doped crystals with gaps under 1 eV in r²SCAN, it missed 66 measured coefficients by 20 μV/K in the median, and nine in ten by under 70."}, "notes": ["BoltzTraP2 interpolated the bands from 593 k-points that symmetry leaves distinct, and misses further points near the edges by about 1 meV.", "Each mass is that of one parabolic band with as many electrons and the same conductivity or Seebeck coefficient. Those are of the electrons alone, and count the undoped crystal's own among them.", "The values without an axis are for grains of all orientations side by side.", "While one sign of carrier conducts, the coefficient depends on how the relaxation time changes with energy, and not on its length. The second set of values has scattering in proportion to the density of states, which in doped crystals missed measurements by more, nearly always falling short, and sometimes had the wrong sign.", "The highest power factor is sought among the dopings of 10¹⁷ to 10²¹ per cm³ that give the coefficient the carriers' own sign, and leave the Fermi level within 0.5 eV of the gap.", "Doping only moves the Fermi level in the static crystal's bands, which is crude at 10²¹ per cm³. Phonon drag and polarons are left out, and whether the crystal can be so doped or so heated isn't calculated.", "The remaining notes are on the crystal's structure and ground state.", "With spin–orbit coupling a gap in r²SCAN is usually too narrow, so it needn't be nearer the real one than the gap without."], "caution": "Some of these results are doubtful; see the notes after them.", "values": {"net_doping_per_cm3": [1e+18, 1e+19, 1e+20, 1e+21], "seebeck_coefficient_microvolt_per_K": {"300 K": [-445, -254, -106, -24], "600 K": [-552, -356, -175, -50], "900 K": [-380, -406, -222, -74]}, "seebeck_coefficient_with_scattering_by_density_of_states_microvolt_per_K": {"300 K": [-383, -193, -63, -7], "600 K": [-480, -286, -118, -15], "900 K": [-475, -341, -161, -26]}, "seebeck_coefficient_by_axis_microvolt_per_K": {"a": {"300 K": [-441, -250, -103, -24], "600 K": [-547, -352, -172, -48], "900 K": [-365, -401, -219, -71]}, "c": {"300 K": [-477, -290, -127, -28], "600 K": [-586, -389, -196, -57], "900 K": [-476, -433, -242, -85]}}, "conductivity_over_relaxation_time_1e18_per_ohm_m_s": {"300 K": [0.092, 0.93, 10, 87], "600 K": [0.098, 0.98, 10, 85], "900 K": [0.19, 0.99, 9.7, 81]}, "conductivity_over_relaxation_time_by_axis_1e18_per_ohm_m_s": {"a": {"300 K": [0.13, 1.3, 13, 110], "600 K": [0.13, 1.3, 13, 100], "900 K": [0.25, 1.3, 12, 100]}, "c": {"300 K": [0.025, 0.26, 4.0, 45], "600 K": [0.036, 0.37, 4.3, 45], "900 K": [0.075, 0.42, 4.4, 44]}}, "undoped_seebeck_coefficient_microvolt_per_K": {"600 K": -287, "900 K": -223}, "undoped_seebeck_coefficient_with_scattering_by_density_of_states_microvolt_per_K": {"600 K": -713, "900 K": -486}, "undoped_seebeck_coefficient_by_axis_microvolt_per_K": {"a": {"600 K": -265, "900 K": -201}, "c": {"600 K": -473, "900 K": -377}}, "undoped_conductivity_over_relaxation_time_1e18_per_ohm_m_s": {"600 K": 0.0048, "900 K": 0.14}, "undoped_conductivity_over_relaxation_time_by_axis_1e18_per_ohm_m_s": {"a": {"600 K": 0.0065, "900 K": 0.19}, "c": {"600 K": 0.0016, "900 K": 0.054}}, "undoped_carriers_of_each_sign_per_cm3": {"600 K": 3.5e+16, "900 K": 1.1e+18}, "fermi_level_above_the_conduction_band_bottom_eV": {"300 K": [-0.06, 0.0, 0.11, 0.42], "600 K": [-0.19, -0.07, 0.09, 0.41], "900 K": [-0.3, -0.16, 0.05, 0.4]}, "conductivity_mass_in_electron_masses": {"300 K": [0.31, 0.3, 0.28, 0.33], "600 K": [0.29, 0.29, 0.28, 0.33], "900 K": [0.29, 0.29, 0.29, 0.35]}, "seebeck_mass_in_electron_masses": {"300 K": [0.68, 0.7, 0.83, 0.81], "600 K": [0.79, 0.8, 0.83, 0.83], "900 K": [0.82, 0.82, 0.83, 0.85]}, "highest_power_factor_over_relaxation_time_1e10_W_per_m_K2_s": {"300 K": 11, "600 K": 33, "900 K": 57}, "doping_at_that_power_factor_per_cm3": {"300 K": 1e+20, "600 K": 2e+20, "900 K": 3e+20}, "seebeck_coefficient_at_that_power_factor_microvolt_per_K": {"300 K": -102, "600 K": -131, "900 K": -141}, "gap_of_these_bands_eV": 0.86}, "structure": {"cell": {"a": 3.994, "c": 15.541}, "sites": [["Bi", "4e", 0, 0, 0.1694], ["O", "4d", 0, 0.5, 0.25], ["Se", "4e", 0, 0, 0.4245]], "relaxed_in": "r²SCAN", "starting_structure": "a calculated one from the Alexandria database"}, "ground_state": {"method": "r²SCAN", "program": "dft", "energy_above_hull_meV_per_atom": 39, "magnetic_order": "none"}, "notes_on_the_results": {"notes": ["The bands are r²SCAN's, corrected by a fit to HSE06's own levels at 42 k-points. Near the edges the fit misses a point that is left out of it by about 4 meV, on average.", "The bands have a gap of 0.86 eV, against a gap of 0.50 eV in r²SCAN with spin–orbit coupling.", "Within 0.3 eV of their bottom, the conduction bands have minima at a point near k = (0, 0, 0.27) (2 valleys) and at a point near k = (0.26, 0.25, 0.99) (4 valleys, 0.07 eV higher). Here k is in the reciprocal axes of the conventional cell. Valleys with a barrier of under 15 meV between them count as one.", "The undoped crystal's own electrons and holes change the coefficient by 10 μV/K or more up to 10¹⁸ per cm³ at 900 K, and the second set's often at heavier doping and lower temperature too. Those values hang on the gap, and on giving electrons and holes the same relaxation time.", "The undoped values hang on the gap, and the coefficient above all on the assumption that electrons and holes have the same relaxation time. At 600 K they hold only for a perfect crystal, since a real one's defects can outnumber so few carriers. At 300 K the gap is too wide for the sums to give them.", "The remaining notes are on the crystal's structure and ground state.", "Spin–orbit coupling narrows the gap in r²SCAN little, if at all. In our tests on such compounds of Pb, Bi or Po, that gap was typically 20 to 30% narrower than HSE06's, which may itself be too wide."]}, "run_times": {"this_property": ["r²SCAN+SOC single point with band energies, 5 runs (6 atoms, 144 k-points): from 9 s (bands at 48 k-points) to 18 s (bands at 167 k-points) on 16 vCPUs (AMD EPYC), summing to 76 s.", "r²SCAN+SOC single point with band energies, 3 runs (6 atoms, 144 k-points): from 14 s (bands at 4 k-points) to 16 s (bands at 21 k-points) on 4 vCPUs (AMD EPYC), summing to 46 s.", "Gaussian-process model of a hybrid's correction to the bands, 3 runs: 2 to 4 s each on 4 vCPUs (AMD EPYC), summing to 8 s.", "HSE06+SOC single point with band energies, 2 runs (6 atoms, 75 k-points, light settings): 49 s (bands at 18 k-points) and 74 s (bands at 12 k-points) on 16 vCPUs (AMD EPYC).", "BoltzTraP2, band interpolation and Boltzmann transport (6 atoms, 4 bands, 593 irreducible k-points): 37 s on 4 vCPUs (AMD EPYC).", "BoltzTraP2, band interpolation and search for valleys (6 atoms, 4 bands, 593 irreducible k-points): 37 s on 4 vCPUs (AMD EPYC).", "Together these used 62 vCPU-minutes."]}}